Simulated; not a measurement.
{"formula": "ZnAl10O16", "space_group": "R3m", "property": "point defect", "of": {"defect": "Li on Zn's site"}, "method": {"name": "r²SCAN supercell at one k-point, searched from several starting structures in PBEsol, corrected for its size, and set against HSE06's band edges", "program": "VASP 6.6.1, with our DFT code for the band edges and the permittivity, and pydefect 0.10.1 for the correction", "known_error": "Twenty-four acceptors' levels were 0.26 eV from measured ones on average, and mostly too deep, and localised holes were up to 0.8 eV too deep; formation energies were 0.5 eV off for Schottky and Frenkel pairs, nearly all in halides, and a like calculation of neutral oxygen vacancies was 0.8 eV off."}, "notes": ["Charges from +1 to −1 were calculated, in a supercell of 81 atoms whose images lie 9.6 Å apart. There, at one mean-value k-point, away from Γ, VASP relaxed nine defect structures with PBEsol, and then, with r²SCAN, the best at each charge that the defect held. A relaxation stops, often at its first step in the second functional, once it is predicted to gain under 4 meV more in the first or 8 meV in the second, and that gain is counted. One that runs out of steps may have up to 50 meV left. The size correction (after Kumagai and Oba) uses a static permittivity of 8.4 to 8.6 by axis.", "But for a few atoms, the crystal's cell is nearly 2 copies of a smaller one. The smaller cell's bands and phonon branches are folded into this one's zone, so a gap may be direct, or a state or mode lie at Γ, only by that folding.", "The remaining notes are on the crystal's structure and ground state.", "The gap in r²SCAN is typically 20 to 30% too narrow, by our tests."], "caution": "Some of these results are doubtful; see the notes after them.", "structure": {"cell": {"a": 5.656, "c": 27.116}, "sites": [["Zn", "3a", 0, 0, 0.0002], ["Al", "3a", 0, 0, 0.1185], ["Al", "3a", 0, 0, 0.3118], ["Al", "3a", 0, 0, 0.5001], ["Al", "3a", 0, 0, 0.6213], ["Al", "9b", 0.1615, 0.8385, 0.8895], ["Al", "9b", 0.1686, 0.8314, 0.3968], ["O", "3a", 0, 0, 0.1874], ["O", "3a", 0, 0, 0.4344], ["O", "3a", 0, 0, 0.6878], ["O", "3a", 0, 0, 0.9273], ["O", "9b", 0.1542, 0.8458, 0.2676], ["O", "9b", 0.165, 0.835, 0.7629], ["O", "9b", 0.166, 0.834, 0.5237], ["O", "9b", 0.1875, 0.8125, 0.0217]], "relaxed_in": "r²SCAN", "starting_structure": "a calculated one from the Materials Project"}, "values": {"host_band_gap_eV": 6.41, "stable_charges": [0, -1], "further_charges_may_be_stable": true, "transition_levels": [{"charges": "0/-1", "above_valence_band_eV": 1.43, "below_conduction_band_eV": 4.98, "kind": "hole localised at the defect"}], "formation_energy_with_fermi_level_at_valence_band_top_eV": {"+1": 2.25, "0": 1.79, "-1": 3.21}, "formation_energy_with_fermi_level_in_mid_gap_eV": 0.01, "growth_for_these_energies": {"favours_the_defect": "most", "chemical_potentials_from_elements_at_0_K_eV": {"Li": -3.38, "Zn": -2.64}, "in_equilibrium_with": ["the phases into which the crystal would decompose, in its place", "O₂ gas at 1000 K and 1 bar", "solid Al₂O₃ from the Materials Project", "solid ZnAl₂O₄ from the Materials Project", "solid LiAl₅O₈ from the Materials Project"]}, "unpaired_electrons": {"0": 1, "-1": 0}, "capture_of_a_carrier": {"charge_before": 0, "captures": "electron", "zero_phonon_line_eV": 4.98, "relaxation_energy_eV": 1.31, "mean_phonon_energy_meV": 78, "huang_rhys_factor": 16.8, "classical_barrier_to_nonradiative_capture_eV": 2.58, "emission_peak_if_radiative_eV": 3.67, "emission_width_at_300_K_eV": 0.79}}, "ground_state": {"method": "r²SCAN", "program": "our DFT code", "energy_above_hull_meV_per_atom": 29, "magnetic_order": "none"}, "notes_on_the_results": {"notes": ["Aligned by the mean electrostatic potential, HSE06's valence-band top lies 0.93 eV below r²SCAN's, and its conduction-band bottom 0.15 eV above r²SCAN's, whose gap is 5.33 eV with the supercell's settings. Unless it is said below, a deep level stays put while those edges move, so its depth changes by that edge's shift.", "At the level (0/−1) the hole is localised on a single O (one with 3 Al and 1 Li neighbours). Its energy is taken from the orbital that it empties, in the distorted cell with that orbital filled, since r²SCAN would spread it out, and moves with the valence-band top from r²SCAN to HSE06. It isn't known whether the defect can turn positive, since no starting structure put a second hole into the first one's distortion.", "At a charge of −1, it has 4 O at 1.92 to 1.99 Å, where Zn had 4 O at 1.93 to 1.98 Å. At a charge of 0 the defect has the localised hole. 64% of its orbital is on one O, with 13% on another O nearby. The first O's 3 bonds to Al, of 1.83 to 1.88 Å, lengthen by between 0.03 and 0.09 Å, and its bond to Li, of 1.93 Å, lengthens by 0.28 Å.", "At a charge of +1 it or the atoms near it can rearrange, but the best such structure that was found misses being stable by 0.46 eV where it comes nearest: it has 4 O at 1.88 to 1.98 Å, where Zn had 4 O at 1.93 to 1.98 Å, and one O atom has moved 0.7 Å off its site, and two O have formed a bond of 1.55 Å.", "These energies put the crystal 29 meV per atom above its competing phases of other formulas, which is within the functional's error, so it is taken as level with them, which narrows the chemical potentials' range or fixes them.", "At a charge of 0 the defect can capture an electron from the conduction-band bottom, which frees 4.98 eV. The atoms then move, by 1.4 amu^½ Å in mass-weighted distance, and give 1.31 eV to phonons, so the emission peaks at 3.67 eV. Of that relaxation, 0.43 eV is the correction for the cell's size, mostly for the ions' polarisation beyond it. The motion and its forces are only those within the cell. By the forces that set off that motion, the phonons' mean energy is 78 meV, and so the Huang–Rhys factor is 17. That makes the band 0.75 eV wide at half its height in the cold, and 0.79 eV at 300 K. The two states' parabolas cross 2.6 eV up, which is the classical barrier to capture without light. Any error in HSE06's gap passes into these energies. Stiff modes rule the phonons' mean energy, so the Huang–Rhys factor is a lower bound. In our tests in GaN, this method's emission peaks were 0.15 to 0.9 eV too low.", "By this method a hole also traps itself in the perfect crystal, by 0.95 eV, so no more than the rest of its depth binds it to the defect.", "O₂ is taken as no richer than at 1000 K and 1 bar, and all else is at 0 K. With the Fermi level less than 3.19 eV below the conduction-band bottom its energy is below zero, so it would form until it had pushed the Fermi level back.", "Only the nearest neighbours are listed, so longer bonds may be left out. HSE06 often makes so wide a gap too narrow, by a few tenths of an eV or, in the widest, by over 2 eV, so levels may lie further from one edge or both than is given, and one just inside the true gap may be missed. The edges' error also passes into the formation energies of charged states, and of those with a shallow or localised carrier."]}, "run_times": {"this_property": ["Our DFT code, r²SCAN single point (27 atoms, 32 k-points): 10 s on 4 vCPUs (Intel Xeon Platinum 8488C).", "Our DFT code, HSE06 single point with band energies (27 atoms, 25 k-points, bands at 1 k-point): 41 s on 16 vCPUs (AMD EPYC).", "Our DFT code, r²SCAN single point with band energies (27 atoms, 108 k-points, bands at 4 k-points): 18 s on 4 vCPUs (AMD EPYC).", "Our DFT code, r²SCAN DFPT Γ-point phonons, permittivity and Born charges with their ground state (27 atoms, 32 k-points, further k-points of its own for the field's response): 43 s on 16 vCPUs (AMD EPYC).", "pydefect, finite-size charge corrections, 12 runs: 2 to 3 s each on 4 vCPUs (AMD EPYC), summing to 28 s.", "Its runs, timed or not, include those on the perfect crystal, and any on an element, but not those behind its hull of competing phases."]}}